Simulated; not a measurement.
{"formula": "BaSr3Ti4O12", "space_group": "P4/mmm", "property": "Seebeck coefficient against doping and temperature", "of": {"carriers": "holes"}, "method": {"name": "Boltzmann equation at a constant relaxation time, on HSE06's bands with spin–orbit coupling, as our own script fitted them to its levels and r²SCAN's", "program": "The DFT code and BoltzTraP2 26.3.1", "known_error": "In our only tests with gaps over 1 eV in r²SCAN, on three oxides and TiCoSb, whose gaps reach 2.2 eV, it fell short of all 14 measured coefficients, typically by a third. Our checks add no k-points between the lines that a note describes, so a value can occasionally be off by several times what they show, above all where many bands cross near an edge, as in a supercell."}, "notes": ["Each mass is that of one parabolic band with as many holes and the same conductivity or Seebeck coefficient.", "The values without an axis are for grains of all orientations side by side.", "While one sign of carrier conducts, the coefficient depends on how the relaxation time changes with energy, and not on its length. The second set of values has scattering in proportion to the density of states, which in doped crystals missed measurements by more, nearly always falling short, and sometimes had the wrong sign.", "Doping only moves the Fermi level in the static crystal's bands, which is crude at 10²¹ per cm³. Phonon drag and polarons are left out, and whether the crystal can be so doped or so heated isn't calculated.", "The remaining notes are on the crystal's structure and ground state.", "The gap in r²SCAN is typically 20 to 30% too narrow, by our tests."], "caution": "Some of these results are doubtful; see the notes after them.", "values": {"net_doping_per_cm3": [1e+18, 1e+19, 1e+20, 1e+21], "seebeck_coefficient_microvolt_per_K": {"300 K": [707, 509, 315, 140], "600 K": [795, 596, 398, 206], "900 K": [841, 643, 444, 249]}, "seebeck_coefficient_with_scattering_by_density_of_states_microvolt_per_K": {"300 K": [631, 434, 245, 103], "600 K": [752, 554, 358, 180], "900 K": [810, 612, 414, 225]}, "seebeck_coefficient_by_axis_microvolt_per_K": {"a": {"300 K": [707, 509, 316, 146], "600 K": [800, 602, 404, 212], "900 K": [843, 645, 447, 251]}, "c": {"300 K": [708, 510, 313, 127], "600 K": [779, 581, 383, 189], "900 K": [834, 635, 438, 245]}}, "conductivity_over_relaxation_time_1e18_per_ohm_m_s": {"300 K": [0.015, 0.15, 1.4, 14], "600 K": [0.014, 0.14, 1.4, 13], "900 K": [0.013, 0.13, 1.3, 13]}, "conductivity_over_relaxation_time_by_axis_1e18_per_ohm_m_s": {"a": {"300 K": [0.016, 0.16, 1.6, 15], "600 K": [0.015, 0.15, 1.5, 15], "900 K": [0.015, 0.15, 1.5, 15]}, "c": {"300 K": [0.012, 0.12, 1.2, 12], "600 K": [0.011, 0.11, 1.0, 9.8], "900 K": [0.0096, 0.096, 0.96, 9.2]}}, "fermi_level_below_the_valence_band_top_eV": {"300 K": [-0.14, -0.08, -0.02, 0.07], "600 K": [-0.34, -0.22, -0.1, 0.03], "900 K": [-0.57, -0.39, -0.21, -0.01]}, "conductivity_mass_in_electron_masses": {"300 K": [1.9, 1.9, 1.9, 2.0], "600 K": [2.1, 2.1, 2.1, 2.1], "900 K": [2.2, 2.2, 2.2, 2.2]}, "seebeck_mass_in_electron_masses": {"300 K": [5.2, 5.3, 5.3, 5.6], "600 K": [5.1, 5.1, 5.1, 5.1], "900 K": [4.9, 4.9, 4.9, 4.8]}, "highest_power_factor_over_relaxation_time_1e10_W_per_m_K2_s": {"300 K": 28, "600 K": 56, "900 K": 80}, "doping_at_that_power_factor_per_cm3": {"300 K": 1e+21, "600 K": 1e+21, "900 K": 1e+21}, "seebeck_coefficient_at_that_power_factor_microvolt_per_K": {"300 K": 143, "600 K": 206, "900 K": 249}, "gap_of_these_bands_eV": 3.27}, "structure": {"cell": {"a": 3.929, "c": 15.716}, "sites": [["Ba", "1a", 0, 0, 0], ["Sr", "1b", 0, 0, 0.5], ["Sr", "2g", 0, 0, 0.2524], ["Ti", "2h", 0.5, 0.5, 0.1288], ["Ti", "2h", 0.5, 0.5, 0.3762], ["O", "1c", 0.5, 0.5, 0], ["O", "1d", 0.5, 0.5, 0.5], ["O", "2h", 0.5, 0.5, 0.2522], ["O", "4i", 0, 0.5, 0.1305], ["O", "4i", 0, 0.5, 0.3762]], "relaxed_in": "r²SCAN", "starting_structure": "a calculated one from the Materials Project"}, "ground_state": {"method": "r²SCAN", "program": "dft", "energy_above_hull_meV_per_atom": 4, "magnetic_order": "none"}, "notes_on_the_results": {"notes": ["The bands are r²SCAN's, corrected by a fit to HSE06's own levels at 36 k-points. Near the edges the fit misses a point that is left out of it by about 1 meV, on average.", "The bands have a gap of 3.27 eV, against a gap of 2.21 eV in r²SCAN with spin–orbit coupling.", "The sums count the calculated bands' states within 1.2 eV of the band edges, with BoltzTraP2's limit on the Fermi function's argument (fd._FD_XMAX) set to 60. For the second set, our script finds the mean squared velocity at each energy in bins of 0.005 meV, on up to eight randomly shifted k-meshes.", "BoltzTraP2 interpolated the bands from 882 k-points that symmetry leaves distinct, and misses further points near the edges by about 1 meV. The crystal's lattice planes lie up to 15.7 Å apart, so each k-point near a band edge was put on a line of 16 across the zone, at right angles to those planes. As a check, the sums were repeated with lines of half as many, and with a Fourier series that is smoother from one line to the next, each time with other random shifts. That changes the given tables of Seebeck coefficients and conductivities by 1% or less, with a coefficient's size taken as at least 86 μV/K and at most 500.", "The highest power factor is sought among the dopings of 10¹⁷ to 10²¹ per cm³ that give the coefficient the carriers' own sign, and leave the Fermi level within 0.5 eV of the gap. At 600 and 900 K it is still rising at one of those limits."]}, "run_times": {"this_property": ["r²SCAN+SOC single point with band energies, 15 runs (20 atoms, 32 k-points): from 12 s (bands at 6 k-points) to 6.2 min (bands at 81 k-points) on 16 vCPUs, summing to 27 min.", "Gaussian-process model of a hybrid's correction to the bands, 3 runs: 2 to 3 s each on 4 vCPUs (AMD EPYC), summing to 7 s.", "HSE06+SOC single point with band energies, 3 runs (20 atoms, 18 k-points, light settings): from 91 s (bands at 12 k-points) to 2.4 min (bands at 9 k-points) on 16 vCPUs (AMD EPYC), summing to 5.8 min.", "BoltzTraP2, band interpolation and Boltzmann transport, 3 runs (20 atoms, 22 bands): from 29 s (467 irreducible k-points) to 46 s (882 irreducible k-points) on 4 vCPUs (AMD EPYC), summing to 2.0 min.", "Together these used 8.8 vCPU-hours."]}}